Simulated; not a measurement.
{"formula": "Ru2GeSi", "space_group": "P4/mmm", "property": "electric field gradients and quadrupole couplings", "method": {"name": "r²SCAN", "program": "dft", "known_error": "In our tests on 74 crystals, 83 quadrupole couplings of various elements lay typically 10% from the measured ones, and within 25% four times in five, though small ones can be far off."}, "notes": ["The gradients are for atoms at rest. Vzz is the tensor's principal value of largest size. A coupling is the size of eQVzz/h, for the isotope's tabulated quadrupole moment Q (Stone, IAEA, INDC(NDS)-0833, 2021)."], "caution": "Some of these results are doubtful; see the notes after them.", "values": {"sites": {"Ru": {"Vzz_1e21_V_per_m2": 0.51, "asymmetry": 0.0, "isotope": "101Ru", "quadrupole_coupling_size_MHz": 5.68, "highest_NQR_line_MHz": 1.7}, "Ge": {"Vzz_1e21_V_per_m2": 0.77, "asymmetry": 0.0, "Vzz_axis": "along c", "isotope": "73Ge", "quadrupole_coupling_size_MHz": 3.63, "highest_NQR_line_MHz": 0.606}, "Si": {"Vzz_1e21_V_per_m2": -0.34, "asymmetry": 0.0}}}, "structure": {"cell": {"a": 2.957, "c": 5.946}, "sites": [["Ru", "2g", 0, 0, 0.2589], ["Ge", "1c", 0.5, 0.5, 0], ["Si", "1d", 0.5, 0.5, 0.5]], "relaxed_in": "r²SCAN", "starting_structure": "a calculated one from the Alexandria database"}, "ground_state": {"method": "r²SCAN", "program": "dft", "energy_above_hull_meV_per_atom": 42, "magnetic_order": "none"}, "notes_on_the_results": {"notes": ["By Löwdin's projections, Ge's p orbital along the axis of Vzz holds 0.88 electrons, and the two across it 0.88 each on average. These counts move charge from anions to cations, so they compare only between sites with like neighbours, and to about 0.03 electron. In our tests an imbalance of under 0.2 electron followed the gradient poorly.", "At Ru and Si, a coarser mesh of k-points may change the gradient by up to a quarter, or by 0.04 × 10²¹ V/m² where it is small."]}, "run_times": {"this_property": ["r²SCAN single point with electric field gradients (4 atoms, 18,772 k-points): 14 s on 16 vCPUs (AMD EPYC).", "r²SCAN single point with electric field gradients (4 atoms, 7,744 k-points): 19 s on 4 vCPUs (AMD EPYC).", "r²SCAN single point (4 atoms, 3,872 k-points): 15 s on 4 vCPUs (AMD EPYC).", "Together these used 6.0 vCPU-minutes."]}}